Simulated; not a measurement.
{"step": "Si–Si + a free H atom → Si• + H–Si, or a bridge of H", "site": "a vacancy of O", "place": "1.2 Å into the amorphous SiO₂ from interface 1, amorphous HfO₂ under amorphous SiO₂", "stack": "amorphous HfO₂ on amorphous SiO₂ (model 2)", "series": ["the reactions of one O vacancy (at O76, a vacancy of O) in a stack of amorphous HfO₂ on amorphous SiO₂ (model 2), by the reagent", "the step Si–Si + a free H atom → Si• + H–Si, or a bridge of H, at the O vacancy of amorphous SiO₂ in a stack of amorphous HfO₂ on amorphous SiO₂ (model 2), by its depth at interface 1, amorphous HfO₂ under amorphous SiO₂"], "model": "The clean cell has 225 atoms and is 11.0 × 11.0 Å in the plane. It repeats 12 Å of amorphous HfO₂ and 13 Å of amorphous SiO₂, with no vacuum. The periodic stack has 12 Å of amorphous HfO₂ and 13 Å of amorphous SiO₂, with two abrupt interfaces and no hydrogen. Both glasses were melted and quenched together, with walls to keep their cations from mixing, on the learned potential NEP89, and then annealed on the learned potential PET-MAD, while a restraint kept the layers from polarising along the normal. This one was chosen from 12 that r²SCAN relaxed, by their energies, gaps, built-in fields and odd coordinations. r²SCAN aged it by keeping whichever of 630 local disturbances lowered it, and relaxed its atoms and its period at a fixed area. It is one model of many possible local structures.", "method": "Plane-wave PAW DFT in our DFT code, with waves that fade out about a cutoff of 510 eV and end at 561, the one k-point (¼, ¼, ¼) and 0.01 eV of Gaussian smearing. A model of springs sketched routes for this step, with its possible partners and the sides from which they meet. A learned potential followed those, and proposed 4 routes. The meta-GGA r²SCAN took a single point at each one's top, and relaxed the ends of each, with all atoms free in a fixed lattice. It ran a climbing-image nudged elastic band of five inner images on 3 of them, and the one with about the lowest top is given, with a preference for the named bonds and for low ends. The screened hybrid HSE06 then relaxed that route's ends and band again. The values in the double range-separated hybrid HISS and the long-range corrected hybrid LC-ωPBE are single points on HSE06's structures. The values in r²SCAN+rVV10 and the GGA RPBE are single points on r²SCAN's structures. The periodic images of each stage's fitted dipole are removed by this study's own model of layered dielectrics. Every functional's start, top and end were solved with a search for lower electronic states. This is one step at one site of one model, and another mechanism can be lower. The energies have no vibrations, tunnelling or temperature.", "known_errors": "Against 10 measured activation energies of H₂'s reaction with dangling bonds and of the H's loss, with zero-point terms, HSE06 was 0.35 eV off on average (16% of their size). That missed our marks, but beat predicting no change between like cases. The others' mean misses were: HISS 0.36 eV (17%), r²SCAN 0.39 eV (18%). At the Si and Ge of a channel, its barriers counted from H₂ in the gas were on average 0.33 eV too low (21%), and its energies to free an H atom 0.48 eV too high (18%). Some of the measured barriers count from H₂ dissolved in the oxide, which could move that first error by 0.1 eV (6%) either way. Those are all in Si, SiGe, SiC or SiO₂, and no other material's, passivant's or step's energy was checked. In 162 cases drawn at random, a wider search from another seed found a top over 0.1 eV lower in r²SCAN for 11, by up to 1.05 eV (65% of its barrier). In 124 cases, VASP's r²SCAN barrier on the same structures differed by 0.01 eV on average (0.9%). A site alone was relaxed once from the clean stack's structure, with no search for lower forms. ", "conventions": "The reaction energy is the end's less the start's. Each is this route's own local minimum, with the reactants or the products side by side, and their lowest form can lie well under it. Atoms keep their numbers in the clean stack, but for added ones and the site's own H, which follow those, and z runs across the layers. Each near atom is given in one periodic image, so a bond may cross the cell's edge. An IAO charge is an atom's charge in our DFT code's intrinsic atomic orbitals.", "bonds_in_HSE06": {"broken": ["Si135–Si151"], "formed": ["Si135–H226"]}, "barrier_eV": {"HSE06": 0.12, "HISS": 0.12, "LC-ωPBE": 0.12, "r²SCAN": 0.05, "r²SCAN+rVV10": 0.05, "RPBE": 0.15}, "reverse_barrier_eV": {"HSE06": 0.67, "HISS": 0.67, "LC-ωPBE": 0.66, "r²SCAN": 0.72, "r²SCAN+rVV10": 0.71, "RPBE": 0.66}, "reaction_energy_eV": {"HSE06": -0.55, "HISS": -0.56, "LC-ωPBE": -0.53, "r²SCAN": -0.67, "r²SCAN+rVV10": -0.66, "RPBE": -0.51}, "eV over the neutral site alone and a free H atom": {"start": {"HSE06": 0.01, "HISS": 0.01, "LC-ωPBE": 0.02, "r²SCAN": -0.08, "r²SCAN+rVV10": -0.16, "RPBE": 0.1}, "top": {"HSE06": 0.13, "HISS": 0.12, "LC-ωPBE": 0.14, "r²SCAN": -0.03, "r²SCAN+rVV10": -0.11, "RPBE": 0.25}, "end": {"HSE06": -0.54, "HISS": -0.55, "LC-ωPBE": -0.51, "r²SCAN": -0.75, "r²SCAN+rVV10": -0.82, "RPBE": -0.41}}, "agreement_of_the_functionals": {"spread_of_the_barrier": "0.10 eV, or 83% of HSE06's barrier", "all_give_the_reaction_energy_one_sign": true}, "paths": {"HSE06": {"distance_along_it_angstrom": [0.0, 1.08, 2.16, 3.35, 4.34, 5.16, 6.23], "uncorrected_energy_eV": [0.0, 0.03, 0.07, 0.12, -0.28, -0.46, -0.55], "lengths_angstrom": {"Si135–Si151": [2.37, 2.37, 2.37, 2.37, 2.49, 2.63, 2.86], "Si135–H226": [4.25, 3.66, 3.32, 2.51, 1.6, 1.51, 1.47]}}, "r²SCAN": {"distance_along_it_angstrom": [0.0, 1.32, 2.66, 3.8, 4.81, 5.81, 6.9], "uncorrected_energy_eV": [0.0, 0.01, 0.03, 0.05, -0.27, -0.57, -0.67], "lengths_angstrom": {"Si135–Si151": [2.37, 2.37, 2.37, 2.38, 2.45, 2.66, 2.89], "Si135–H226": [4.1, 3.96, 3.38, 2.67, 1.71, 1.51, 1.47]}}}, "hydrogen's_vibrations_in_r²SCAN": {"moving_atoms_with_all_others_held": ["H226"], "harmonic_modes_per_cm": {"start": [95, 126, 233], "top": ["174i", 249, 471], "end": [640, 915, 2214]}, "zero_point_energy_to_add_eV": {"barrier": {"H": 0.016, "D": 0.012}, "reverse_barrier": {"H": -0.189, "D": -0.134}, "reaction_energy": {"H": 0.206, "D": 0.145}}}, "rates": {"about": "Estimates as (kT/h) exp(−barrier/kT), with any zero-point term above, and with no entropy or tunnelling. They are for atoms that already lie as at that end, so the supply of a reactant isn't in them. A barrier under 0.15 eV has none, nor has a path with no top between its ends, or an end that is held or that lies over a dip. The isotope ratio is from the harmonic partition functions of the modes above. An error of 0.1 eV is a factor of 18 at 125 °C, and of 6 at 400 °C.", "forward at 125 °C": {"log10_per_second": {"RPBE": 10.8}, "rate_over_that_with_D_for_every_moving_H": 1.3}, "forward at 400 °C": {"log10_per_second": {"RPBE": 11.9}, "rate_over_that_with_D_for_every_moving_H": 1.4}, "reverse at 125 °C": {"log10_per_second": {"HSE06": 6.8, "HISS": 6.8, "LC-ωPBE": 7.0, "r²SCAN": 6.2, "r²SCAN+rVV10": 6.3, "RPBE": 7.0}, "spread_in_decades": 0.8, "rate_over_that_with_D_for_every_moving_H": 4.1}, "reverse at 400 °C": {"log10_per_second": {"HSE06": 9.5, "HISS": 9.5, "LC-ωPBE": 9.6, "r²SCAN": 9.2, "r²SCAN+rVV10": 9.2, "RPBE": 9.6}, "spread_in_decades": 0.4, "rate_over_that_with_D_for_every_moving_H": 2.2}}, "electrons_in_HSE06": {"gap of amorphous HfO₂, eV": 5.55, "start": {"iao_charges": {"H226": 0.01, "Si135": 1.32, "Si151": 1.39}, "hirshfeld_spins": {"H226": 0.89}, "localised orbitals over the valence edge of amorphous HfO₂": [{"eV": 0.37, "spin": "up", "filling": 1.0, "largest_shares": {"Si135": 0.23, "Si151": 0.19, "O216": 0.12, "O183": 0.09}}, {"eV": 0.37, "spin": "down", "filling": 1.0, "largest_shares": {"Si135": 0.23, "Si151": 0.19, "O216": 0.12, "O183": 0.09}}]}, "top": {"iao_charges": {"H226": 0.02, "Si135": 1.29, "Si151": 1.39}, "hirshfeld_spins": {"H226": 0.72}, "localised orbitals over the valence edge of amorphous HfO₂": [{"eV": 0.34, "spin": "down", "filling": 1.0, "largest_shares": {"Si135": 0.22, "Si151": 0.17, "O216": 0.12, "O183": 0.09}}, {"eV": 0.65, "spin": "up", "filling": 1.0, "largest_shares": {"H226": 0.24, "Si135": 0.19, "Si151": 0.16, "O216": 0.1}}, {"eV": 5.51, "spin": "down", "filling": 0.0, "largest_shares": {"H226": 0.53}}]}, "end": {"iao_charges": {"H226": -0.13, "Si135": 1.42, "Si151": 1.38}, "hirshfeld_spins": {"Si151": 0.45, "Si135": 0.14, "H226": 0.08, "O82": 0.07}, "localised orbitals over the valence edge of amorphous HfO₂": [{"eV": 2.9, "spin": "up", "filling": 1.0, "largest_shares": {"Si151": 0.39, "H226": 0.17, "O82": 0.09, "Si135": 0.07}}, {"eV": 5.63, "spin": "down", "filling": 0.0, "largest_shares": {"Si151": 0.34, "H226": 0.15, "Si135": 0.08, "O82": 0.07}}]}}, "ends_in_HSE06": {"start": [{"atom": "H226", "bonds_angstrom": {}}, {"atom": "Si135", "bonds_angstrom": {"O196": 1.62, "O172": 1.649, "O183": 1.691, "Si151": 2.367}, "bond_angles_degrees": [92.9, 103.0, 107.1, 110.4, 113.0, 129.0]}, {"atom": "Si151", "bonds_angstrom": {"O216": 1.618, "O87": 1.641, "O82": 1.651, "Si135": 2.367}, "bond_angles_degrees": [94.8, 110.0, 110.3, 110.8, 111.5, 118.3]}], "end": [{"atom": "H226", "bonds_angstrom": {"Si135": 1.472}}, {"atom": "Si135", "bonds_angstrom": {"H226": 1.472, "O196": 1.636, "O172": 1.65, "O183": 1.674}, "bond_angles_degrees": [100.1, 103.9, 106.3, 112.0, 113.6, 118.8]}, {"atom": "Si151", "bonds_angstrom": {"O216": 1.615, "O87": 1.633, "O82": 1.635}, "bond_angles_degrees": [109.5, 112.4, 114.1]}]}, "near_atoms_in_HSE06_angstrom": {"start": {"H226": [-3.04, -0.13, 0.23], "O172": [-0.84, -2.04, -0.87], "Si135": [0.32, -1.56, -1.94], "O87": [-0.76, 1.73, -1.97], "O108": [2.73, 0.79, 0.01], "O89": [1.85, -1.83, 1.29], "O196": [1.74, -2.03, -1.34], "Si151": [-0.28, 0.5, -2.94], "Si123": [2.21, 1.46, 1.4], "Si121": [2.65, -2.28, -0.03], "O159": [-1.69, 2.05, 2.31], "Si145": [-1.34, -3.3, 0.05], "Si144": [-1.61, 2.96, -1.38], "O82": [-1.56, -0.12, -3.78], "O216": [0.87, 1.01, -3.96], "O183": [0.24, -2.4, -3.41], "Si148": [4.22, 0.13, -0.13], "O57": [-2.38, -1.38, 3.23], "O93": [4.02, -1.45, -0.22], "O91": [-3.21, 2.64, -1.5], "O70": [-2.94, -3.54, 0.03], "O189": [-0.63, -4.57, -0.69], "Hf2": [-1.66, -2.48, -4.28], "O45": [5.05, 0.55, 1.18], "O71": [5.04, 0.67, -1.4], "Si150": [-0.58, -5.22, -2.18], "Hf21": [2.5, 0.92, -5.14], "Hf30": [-3.04, 0.54, -5.18], "O118": [-1.31, 1.08, -6.22]}, "top, those over 0.1 Å from the start": {"H226": [0.0, 0.0, 0.0]}, "end, those over 0.1 Å from the start": {"H226": [1.24, -0.49, -1.56], "Si135": [0.56, -1.78, -1.81], "O87": [-0.77, 1.89, -2.11], "O108": [2.67, 0.71, -0.08], "O89": [1.89, -2.02, 1.26], "O196": [1.72, -2.81, -1.27], "Si151": [-0.38, 0.62, -3.05], "Si123": [2.17, 1.4, 1.31], "Si121": [2.69, -2.61, -0.01], "O159": [-1.74, 2.13, 2.21], "Si144": [-1.66, 3.06, -1.44], "O82": [-1.65, -0.06, -3.83], "O216": [0.8, 1.05, -4.07], "O183": [0.29, -2.26, -3.39], "Si148": [4.13, -0.01, -0.19], "O93": [3.9, -1.58, -0.36], "O70": [-2.89, -3.51, -0.06], "O45": [4.95, 0.39, 1.15]}}, "other_routes_in_r²SCAN": ["Its top lies 0.07 eV over the given one's.", "Its top lies 0.17 eV over the given one's."], "run_times": ["r²SCAN relaxation in our DFT code (225 atoms): 92 s on 16 vCPUs (AMD EPYC).", "r²SCAN single point with a search for lower states in our DFT code, 5 runs (224 to 225 atoms): 206 to 522 s each on 16 vCPUs (AMD EPYC).", "sketches of the reaction's routes from a model of springs: 5 s on 2 vCPUs (AMD EPYC).", "searches for saddles and their ends with a learned potential, and not DFT (225 atoms): 45 s on one shared H100.", "r²SCAN single point in our DFT code, 4 runs (225 atoms): 140 to 160 s each on 16 vCPUs (AMD EPYC).", "r²SCAN relaxation of a reaction's end in our DFT code, 10 runs (224 to 225 atoms): 152 to 886 s each on 16 vCPUs (AMD EPYC).", "r²SCAN elastic band in our DFT code, 3 runs (225 atoms): 1,673 to 2,702 s each on 32 vCPUs (AMD EPYC, Intel Xeon).", "HSE06 relaxation in our DFT code (225 atoms): 489 s on 16 vCPUs (AMD EPYC).", "HSE06 single point with a search for lower states in our DFT code, 3 runs (224 to 225 atoms): 44 to 54 s each on one H200.", "HSE06 relaxation of a reaction's end in our DFT code, 3 runs (224 to 225 atoms): 24 to 41 s each on one H200.", "HSE06 elastic band in our DFT code (225 atoms): 240 s on one H200.", "HSE06 single point with a search for lower states in our DFT code, 2 runs (225 atoms): 48 to 87 s each on one H100.", "HISS single point with a search for lower states in our DFT code, 2 runs (224 to 225 atoms): 87 to 99 s each on one H100.", "HISS single point with a search for lower states in our DFT code, 3 runs (225 atoms): 61 to 77 s each on one H200.", "RPBE single point with a search for lower states in our DFT code, 5 runs (224 to 225 atoms): 170 to 325 s each on 16 vCPUs (AMD EPYC).", "r²SCAN+rVV10 single point with a search for lower states in our DFT code, 5 runs (224 to 225 atoms): 203 to 481 s each on 16 vCPUs (AMD EPYC).", "LC-ωPBE single point with a search for lower states in our DFT code, 3 runs (224 to 225 atoms): 112 to 130 s each on one H200.", "LC-ωPBE single point with a search for lower states in our DFT code, 2 runs (225 atoms): 103 to 121 s each on one H100.", "r²SCAN displacements of hydrogen in our DFT code, 3 runs (225 atoms): 510 to 652 s each on 16 vCPUs (AMD EPYC)."]}